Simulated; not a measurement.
{"formula": "BaSrCeFeO6", "space_group": "F-43m", "property": "band gap", "method": {"name": "HSE06, without phonons or spin–orbit coupling", "program": "dft"}, "notes": ["HSE06 exaggerates a metal's splitting of the spins, and can make a half-metal of one that really has no such gap, or no moments.", "The calculation keeps the crystal's symmetry, so it could miss a gap that needs orbitals or charges to order, or atoms to pair.", "The remaining notes are on the crystal's structure and ground state.", "r²SCAN+U can choose the wrong magnetic order, or give one to a crystal that really has none."], "caution": "Some of these results are doubtful; see the notes after them.", "values": {"band_gap_eV": 0.0, "gap_of_one_spin_eV": 3.57, "sizes_of_the_largest_moments_within_atomic_spheres_μB": {"Fe": 3.64}}, "structure": {"cell": {"a": 8.295}, "sites": [["Ba", "4a", 0, 0, 0], ["Sr", "4b", 0.5, 0.5, 0.5], ["Ce", "4c", 0.25, 0.25, 0.25], ["Fe", "4d", 0.75, 0.75, 0.75], ["O", "24g", 0.5144, 0.25, 0.25]], "relaxed_in": "r²SCAN+U (U = 1 eV on Ce and 2.5 eV on Fe)", "starting_structure": "a calculated one from the Materials Project"}, "ground_state": {"method": "r²SCAN+U", "program": "dft", "energy_above_hull_meV_per_atom": 85, "band_gap_eV": 0.0, "magnetic_order": "ferromagnetic", "kind_of_order_is_decided_in_this_method": false}, "notes_on_the_results": {"notes": ["It is a half-metal in HSE06: the minority spin has a gap of 3.57 eV, with the Fermi level about 1.4 eV above the gap's lower edge.", "HSE06's state is the lower of two that were found with the d or f orbitals filled differently, by 125 meV per atom.", "In r²SCAN+U it is a half-metal too.", "The remaining notes are on the crystal's structure and ground state.", "The magnetic order is undecided, since the lowest states are too close to rank with confidence.", "The Fe ions lie on a symmetry axis and, by a rough count from the net moment, may have their d level partly filled. Uniform strains that split it led to no clearly lower state, but no run started from a Jahn–Teller distortion that alternates from ion to ion. So r²SCAN+U could have missed a gap that needs such a distortion, or an order of the orbitals or charges.", "The crystal comes out as a metal with its U, which suits insulators: a U favours moments, and an order of charges or orbitals that would open a gap can be missed."], "on_the_method": {"known_error": "In our tests HSE06 and r²SCAN disagreed on which magnets are half-metals, as on Co₂MnSi and Co₂FeSi, and we have no test of one spin's gap against measurement."}}, "run_times": {"this_property": ["HSE06 single point with band energies, 2 runs (10 atoms, 5×5×5 k-mesh, bands at 4 k-points, spin-polarised): 1.9 to 2.3 min each on 16 vCPUs (Intel Xeon).", "PBEsol+U single point, 6 runs (10 atoms, 16 k-points, spin-polarised): 5 to 10 s each on 4 vCPUs (Intel Xeon), summing to 47 s.", "PBEsol+U search for the lowest filling of the orbitals (10 atoms, 16 k-points, spin-polarised, light settings): 22 s on 4 vCPUs (Intel Xeon).", "Together these used 72 vCPU-minutes."]}}